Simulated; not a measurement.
{"formula": "PuICl", "space_group": "P3m1", "property": "plasma frequency and Fermi velocity", "method": {"name": "r²SCAN+rVV10", "program": "The DFT code and BoltzTraP2 26.3.1", "known_error": "In our tests on 28 metals, its plasma frequencies missed the measured ones by 13% in the median and were mostly too high, most of all in the magnets Fe and FeSn, at 1.7 and 2.6 times the measured."}, "notes": ["BoltzTraP2 interpolated the bands from 1748 irreducible k-points. The sums over the Fermi surface are at 300 K, without spin–orbit coupling. The plasma frequency is Drude's, unscreened. All electrons are taken to have one mean free path λ, which isn't calculated. Correlations that make electrons heavier are left out.", "In reality an actinide's 5f bands are much changed by spin–orbit coupling and by correlation, which are left out, so these figures are only a rough guide wherever those bands reach the Fermi level.", "These are the figures of the magnetic order that is given, and can change much with that order.", "The remaining notes are on the crystal's structure and ground state.", "A partly filled 5f shell has several states in r²SCAN, and a calculation can end in one that is up to 0.1 eV per atom above the lowest, with another gap and another ranking of the magnetic orders. In our tests, r²SCAN's volumes for metals with moments on plutonium ran from 6% too small to 10% too large. In our tests, r²SCAN put plutonium's dihalides, Pu₂Cl₅ and Pu₂Br₅ 50 to 150 meV per atom below mixtures of the metal and the trihalide. That is doubtful, since a study of the phase diagram of Pu and PuCl₃ found no lower chloride (Los Alamos report LADC-5728).", "The ground state's moments on plutonium are the spins alone, without the orbital moments that spin–orbit coupling brings. The real moments on plutonium, and their order, may be quite different, and in many such metals they vanish.", "DFT can miss strong correlation in the 5f bands of plutonium, so the real states at the Fermi level may be quite different.", "Without a U, r²SCAN+rVV10 can turn an insulating oxide or halide with moments into a metal.", "r²SCAN+rVV10 can give a metal moments that are too large, or that the real one lacks, and can choose the wrong order."], "caution": "Some of these results are doubtful; see the notes after them.", "structure": {"cell": {"a": 4.114, "c": 6.712}, "sites": [["Pu", "1a", 0, 0, 0], ["I", "1b", "1/3", "2/3", 0.3081], ["Cl", "1c", "2/3", "1/3", 0.7699]], "relaxed_in": "r²SCAN+rVV10", "starting_structure": "a calculated one from the Alexandria database"}, "values": {"plasma_frequency_eV": 0.85, "rms_fermi_velocity_1e5_m_per_s": 1.04, "resistivity_times_mean_free_path_1e-16_ohm_m2": 82.6, "lowest_plasma_frequency_eV": 0.17, "highest_plasma_frequency_eV": 1.04, "resistivity_times_mean_free_path_along_best_axis_1e-16_ohm_m2": 56.5, "resistivity_times_mean_free_path_along_worst_axis_1e-16_ohm_m2": null, "spin_polarisation_of_current_percent": 100}, "ground_state": {"method": "r²SCAN+rVV10", "program": "dft", "energy_above_hull_meV_per_atom": 86, "magnetic_order": "ferromagnetic", "kind_of_order_is_decided_in_this_method": false}, "notes_on_the_results": {"notes": ["The plasma frequency is 1.04 eV in the ab plane and 0.17 along c, with a root mean square of 0.85.", "The resistivity times λ is 56.5 × 10⁻¹⁶ Ω m² in the ab plane and 1100 along c, with a harmonic mean of 82.6. A product of over 999 isn't given as a value, since it is only rough, and the k-mesh's noise can make it far too low.", "The mean plasma frequency is 0.85 eV for the majority spin and 0.00 eV for the minority spin, which add in squares. In these sums the two spins have 0.84 and 0.00 states per eV and atom. With one relaxation time, the current's spin polarisation is 100%, in favour of the majority spin.", "A plasma frequency under 0.2 eV may be mostly the k-mesh's noise.", "The remaining notes are on the crystal's structure and ground state.", "The magnetic order is undecided, since the lowest states are too close to rank with confidence."]}, "run_times": {"this_property": ["r²SCAN+rVV10 single point with band energies, 8 runs (3 atoms, 2,560 k-points, spin-polarised): from 43 s (bands at 320 k-points) to 73 s (bands at 656 k-points) on 16 vCPUs (Intel Xeon), summing to 7.5 min.", "BoltzTraP2, band interpolation and Boltzmann transport, 4 runs (3 atoms, 4 bands): from 2 s (94 irreducible k-points) to 14 s (1,748 irreducible k-points) on 4 vCPUs (Intel Xeon), summing to 22 s.", "Together these used 2.0 vCPU-hours."]}}